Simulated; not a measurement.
{"formula": "Pd2Ag6Au", "space_group": "P4_2/mnm", "property": "Bader charges", "method": {"name": "r²SCAN, with Bader's analysis of the density", "program": "our DFT code", "known_error": "In our tests on over 100 crystals, our DFT code's and VASP's mean charges of an element differed by 0.01 e in the median, and by about 0.3 e at most, in perchlorates, where our DFT code's match a calculation with all the electrons."}, "notes": ["A Bader charge is not an oxidation state: in a salt it's usually smaller, and in an alloy it also counts how the atoms share the space.", "Our own script averages the atoms' charges, and gives any maximum of the density on a bond between two like atoms of a non-metal or metalloid to those atoms.", "Electrons between the atoms, as in an electride, count as an atom's unless the density has a maximum there.", "The values leave out spin–orbit coupling."], "structure": {"cell": {"a": 8.617, "c": 4.045}, "sites": [["Pd", "4f", 0.3341, 0.3341, 0], ["Ag", "4g", 0.3328, 0.6672, 0], ["Ag", "8i", 0.0007, 0.6678, 0], ["Au", "2a", 0, 0, 0]], "relaxed_in": "r²SCAN", "starting_structure": "a calculated one from the Alexandria database"}, "values": {"mean_charges_e": {"Pd": -0.16, "Ag": 0.1, "Au": -0.27}, "mean_basin_volumes_Å3": {"Pd": 16.9, "Ag": 16.2, "Au": 18.8}}, "ground_state": {"method": "r²SCAN", "program": "our DFT code", "energy_above_hull_meV_per_atom": 5, "magnetic_order": "none"}, "run_times": {"this_property": ["Our DFT code, r²SCAN single point with Bader charges (18 atoms, 300 k-points): 75 s on 4 vCPUs (Intel Xeon)."]}}